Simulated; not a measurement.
{"formula": "KNaHgI4", "space_group": "P2_1/m", "property": "relaxed structure and formation energy", "method": {"name": "r²SCAN+rVV10", "program": "dft"}, "notes": ["A learned potential took the relaxation's first steps, and DFT finished it. No distortion of lower symmetry was looked for, except any that an order of spins or orbitals brings, so the crystal may be unstable against one.", "The values with spin–orbit coupling rest on a further run, with no atom moved. All the others leave it out.", "The hull is built from a list of measured and predicted phases of these elements, in the same method. Most of those were relaxed by a learned potential and then loosely by DFT, which in a few left the potential's cell as it was.", "A label such as I1 counts that element's sites, in the structure's order.", "The formation energy is relative to bcc K, bcc Na, solid Hg and solid I₂.", "Our list of phases has no other structure of this formula, so none was compared.", "The gap of a halide in r²SCAN+rVV10 is typically 25 to 35% too narrow, by our tests.", "With spin–orbit coupling a gap in r²SCAN+rVV10 is usually too narrow, so it needn't be nearer the real one than the gap without."], "values": {"formation_energy_eV_per_atom": -1.012, "energy_above_hull_meV_per_atom": 38, "cohesive_energy_eV_per_atom": 2.24, "band_gap_eV": 2.36, "gap_is_direct": true, "least_direct_gap_eV": 2.36, "density_g_per_cm3": 4.65, "volume_Å3_per_atom": 39.28, "magnetic_order": "none", "formation_energy_with_spin_orbit_eV_per_atom": -1.005, "band_gap_with_spin_orbit_eV": 2.14, "least_direct_gap_with_spin_orbit_eV": 2.14, "dimensions_of_bonding": 3, "is_polar": false, "nearest_neighbours_Å": {"Hg–I": 2.77, "Na–I": 3.15, "K–I": 3.44}, "neighbours": {"K": "6 I at 3.44 to 3.57 Å [KI₆ trigonal prism]", "Na": "6 I at 3.15 to 3.48 Å [NaI₆ trigonal prism]", "Hg": "4 I (1 at 2.77, 1 at 2.79 and 2 at 2.84 Å) [HgI₄ tetrahedron, angles 97 to 114°]", "I1": "1 Hg at 2.77 Å, 1 Na at 3.15 Å and 1 K at 3.44 Å", "I2": "1 Hg at 2.79 Å, 1 Na at 3.38 Å and 1 K at 3.52 Å", "I3": "1 Hg at 2.84 Å, 2 Na at 3.28 and 3.48 Å and 2 K at 3.54 and 3.57 Å"}, "shortest_distances_of_other_pairs_Å": {"Na–Hg": 3.9}, "lowest_mixture_of_other_formulas": [{"formula": "K3Hg2I7", "space_group": "Pmc2_1", "share_of_atoms": 0.571, "formation_energy_eV_per_atom": -1.018, "structure_is_by_analogy": true}, {"formula": "NaI", "space_group": "Fm-3m", "share_of_atoms": 0.286, "formation_energy_eV_per_atom": -1.472, "structure_is_from": "the Materials Project"}, {"formula": "HgI2", "space_group": "Cmc2_1", "share_of_atoms": 0.143, "formation_energy_eV_per_atom": -0.332, "structure_is_from": "the Materials Project"}], "energy_above_that_mixture_meV_per_atom": 38}, "structure": {"cell": {"a": 7.61, "b": 8.162, "c": 9.209, "beta": 105.99}, "sites": [["K", "2e", 0.1967, 0.25, 0.0442], ["Na", "2e", 0.232, 0.25, 0.5659], ["Hg", "2e", 0.7649, 0.25, 0.6733], ["I", "2e", 0.5279, 0.25, 0.3847], ["I", "2e", 0.5721, 0.25, 0.8914], ["I", "4f", 0.0217, 0.5108, 0.7306]], "relaxed_in": "r²SCAN+rVV10", "before_relaxation": {"source": "a calculated one from the Alexandria database", "space_group": "P2_1/m", "cell": {"a": 7.902, "b": 8.413, "c": 9.483, "beta": 106.02}, "sites": [["K", "2e", 0.2044, 0.25, 0.0472], ["Na", "2e", 0.233, 0.25, 0.5705], ["Hg", "2e", 0.7625, 0.25, 0.6753], ["I", "2e", 0.5229, 0.25, 0.3942], ["I", "2e", 0.5593, 0.25, 0.8794], ["I", "4f", 0.0122, 0.5067, 0.7311]]}}, "notes_on_the_results": {"notes": ["Through its 6 I, Na shares edges with 2 Na and 2 Hg, and corners with 2 Hg. Through its 4 I, Hg shares edges with 2 Na, and corners with 2 Na. That count leaves out K.", "No moments survive from a start with parallel spins.", "The band gap is direct, at Γ."], "on_the_method": {"known_error": "On compounds with a large volume per atom in our tests, it missed measured formation enthalpies by 0.06 eV per atom and volumes by 1.7% on average. Its competing phases and elements may have used any of our builds. Put on one zero, their energies agreed within 0.13 meV per atom in nine of ten, but about one magnetic run in fifty ended in another state."}}, "run_times": {"relaxation_and_ground_state": ["The learned potential PET-MAD, first guess at the structure, which DFT may not use (14 atoms): 12 s on 4 vCPUs (AMD EPYC).", "r²SCAN+rVV10 single point (14 atoms, 3×3×3 k-mesh, spin-polarised): 16 s on 16 vCPUs (Intel Xeon).", "r²SCAN+rVV10 single point (14 atoms, 12 k-points): 12 s on 4 vCPUs (Intel Xeon).", "r²SCAN+rVV10 relaxation, 2 runs (14 atoms): 21 s (72 k-points, 2 steps) and 28 s (3×3×3 k-mesh, 8 steps) on 16 vCPUs (Intel Xeon).", "r²SCAN+rVV10 single point with band energies, 2 runs (14 atoms, 3×3×3 k-mesh): 12 s (bands at 10 k-points) and 20 s (bands at 55 k-points) on 16 vCPUs (Intel Xeon).", "r²SCAN+rVV10+SOC single point with band energies, 2 runs (14 atoms, 12 k-points): 13 s (with a search for the band edges over many further k-points) and 32 s (bands at 12 k-points) on 16 vCPUs.", "Together these used 39 vCPU-minutes."]}}